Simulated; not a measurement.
{"subject": "2H-MoTe₂ with Se on 1% of the Te sites (2.6×10²⁰ cm⁻³)", "series": ["Dopants on 1% of the Te sites of 2H-MoTe₂ (2.6×10²⁰ cm⁻³)", "Se on Te in 2H-MoTe₂"], "host": {"name": "2H-MoTe₂", "space_group": "P6_3/mmc", "conventional_vectors_ang": {"a": [3.542, 0.0, 0.0], "b": [-1.771, 3.068, 0.0], "c": [0.0, 0.0, 14.181]}, "about": "Its lattice was relaxed beforehand in our DFT code, with r²SCAN+rVV10. It's the bulk layered crystal, and not a monolayer. Where the cell has several layers, only one holds a dopant.", "conduction_edge_at": "0.58 of the way from Γ to K", "valence_edge_at": "Γ"}, "cell": {"about": "One neutral dopant in a periodic cell with the undoped lattice, so the dopants form an ordered array, all of them substitutional, with no pairs, clusters or compensating defects. It doesn't show whether so much can be dissolved, or how much of it would be active in a real sample. In particular, one neutral dopant can't form a negative DX centre by taking another's electron.", "formula": "Mo50Te99Se", "nearest_dopants_apart_ang": 14.2, "vectors_ang": [[0.0, 0.0, -14.181], [8.856, -15.338, 0.0], [-8.856, -15.338, 0.0]]}, "structure": {"method": "r²SCAN+rVV10 in VASP 6.6.1 (our patched build), on a k-mesh of 3×3×3, through Γ, with our own optimiser. PBEsol first relaxed 6 starts with no symmetry in a cell of 72 atoms: the dopant on its site, with its neighbours moved out or in, with a bond broken in either of two ways, and shaken. r²SCAN+rVV10 then relaxed the lowest few there, each with the symmetry that it nearly had, and the best once more with no symmetry and a bond stretched. The lowest, and up to three others that might be lower at this concentration, were then relaxed in this cell. A form with less symmetry is taken only if it's lower by about 0.03 eV. In r²SCAN+rVV10, a dopant whose valence differs from the replaced atom's began with a moment, and unless one is given lost it, or was lower without it. A hybrid's own relaxation, which wasn't run, might trap a carrier that this leaves free.", "site": "Te site, beside 3 Mo", "point_group": "3m", "keeps_the_site's_symmetry": true, "dopant's_move_ang": 0.22, "bonds_ang": ["Mo 2.546", "Mo 2.546", "Mo 2.546"], "the_replaced_atom's_bonds_ang": ["Mo 2.722", "Mo 2.722", "Mo 2.722"], "atoms_near_the_dopant_ang": ["Se 0.000 0.000 0.000", "Mo 0.000 1.989 1.590", "Mo -1.722 -0.994 1.590", "Mo 1.722 -0.994 1.590", "Te 0.000 0.000 3.449", "Te -1.758 -3.038 -0.214", "Te 1.752 3.041 -0.214", "Te 1.758 -3.038 -0.214", "Te 3.510 -0.003 -0.214", "Te -1.752 3.042 -0.214", "Te -3.510 -0.003 -0.214"]}, "lattice_strain": {"method": "r²SCAN+rVV10 in VASP 6.6.1 (our patched build): the doped cell's stress, less the undoped cell's and corrected for the plane waves' cutoff and the forces left on its atoms, over the host's stiffness. This is the strain that would free the cell, to first order, averaged over the dopant's orientations. It includes the free carriers' own effect. The bands below are at the undoped lattice, and the gap's further change is the undoped host's under this strain, in r²SCAN+rVV10.", "known_error": "Against measured lattices, for 17 dopants in Si, Ge, diamond, GaAs, GaSb and two oxides, the median error in the strain over the dopants' density was 0.25 Å³, or 9%, with every sign right, which passed our check. In those oxides, Nb's in SrTiO₃ was 1% too large, and Sn's in In₂O₃ 37% too small. It has no layered host.", "mean_linear_strain_percent": -0.055, "by_axis_percent": {"across c": -0.071, "along c": -0.022}, "linear_strain_over_the_dopants'_density_ang3": -2.12, "gap's_further_change_eV": 0.001}, "bands": {"method": "Each method is a self-consistent run in VASP 6.6.1 (our patched build) on the structure above, with a Gaussian smearing of 0.08 eV and no spin–orbit coupling. Our own script unfolds its orbitals by projecting them on the host's Bloch states. A doped cell's band edge is where most of the weight of the host's edge state has gone, so the dopant's own states may lie in the gap beyond it. Where the dopant splits degenerate states, an edge or valley is the mean of those that fold onto one k-point of the cell. Changes are from the same cell with no dopant, and an edge's own shift is against the mean potential at the cores of the host's atoms beyond the dopant's neighbours. A share on an atom is that of the weight within all the atoms' spheres. Carriers count as free where over half of their orbital (or 35%, if that gives a whole number of them) lies on the host's few states nearest the edge, or nearly all on its nearest dozen, and the edge itself holds some. Two filled orbitals that share one such state evenly count as one. The plane waves reach 330 eV, with the PAW files Mo_sv, Se_GW and Te_GW. The array folds host states near the conduction edge onto each other, and the dopant's self-consistent potential mixes them. The scattering potential is the root-mean-square matrix element between those that first become nearly level, about 0.00 eV from the edge and 0.71 Å⁻¹ apart, times the cell's volume. Where a second band is nearly level at the same wavevector, the mean includes the element with it too, which may be zero by symmetry. In the Born approximation the rate of scattering between them goes as its square. It isn't a mobility, and says nothing of scattering between other states. It's left out where the dopant mixes them strongly with further levels.", "known_error": "For 11 isovalent dopants in tetrahedral hosts and In₂O₃, HSE06's change of gap, with the lattice free, always had the measured sign, and a median error of 0.02 eV, or 18% (15 to 34% in the meta-GGAs). It missed our check on the differences between one host's dopants. In our tests on F in ZnO and Al in Si, a cutoff of 620 eV with finer grids moved the meta-GGAs' change of gap, Fermi level and mass by at most 1%. For Al in 54 atoms of Si, a finer k-mesh moved HSE06's by 3%, 1% and under 1%. The array's shape matters. For 147 dopants in two shapes of cell, scaled to one concentration, r²SCAN's change of gap differed by a median of 0.012 eV (28% of it), and for one in ten by over 0.04 eV, or more than its own size.", "r²SCAN, a meta-GGA": {"k_mesh": "3×3×3, through Γ", "spin": "It was run without spin.", "outcome": "It gives no free carriers.", "undoped_gap_eV": 0.879, "gap_change_eV": 0.001, "conduction_edge": {"shift_eV": 0.004, "weight_kept_percent": 100, "on_the_dopant_percent": 0.2}, "valence_edge": {"shift_eV": 0.003, "weight_kept_percent": 100, "on_the_dopant_percent": 0.3}, "gap_between_the_cell's_filled_and_empty_bands_at_the_k_points_run_eV": 0.869, "next_valleys": [{"band": "conduction", "at": "K", "from_the_edge_when_undoped_eV": 0.138, "change_eV": -0.01}, {"band": "valence", "at": "K", "from_the_edge_when_undoped_eV": 0.071, "change_eV": 0.006}], "conduction_band_at_the_level_that_one_electron_for_each_dopant_would_reach": {"slope_over_the_undoped_band's": 0.99, "at_each_pair_of_k_points": [0.99, 0.99], "with_only_the_seven_nearest_put_down_to_the_array": 0.99, "with_the_array's_own_slowing": 0.99, "weight_kept_percent": 100, "on_the_dopant_percent": 0.2, "on_the_replaced_atom_when_undoped_percent": 0.2}, "scattering_potential_for_electrons_eV_ang3": 13.0}, "TASK, a meta-GGA made for band gaps": {"k_mesh": "3×3×3, through Γ", "spin": "It was run without spin.", "outcome": "It gives no free carriers.", "undoped_gap_eV": 1.086, "gap_change_eV": 0.002, "conduction_edge": {"shift_eV": 0.005, "weight_kept_percent": 100, "on_the_dopant_percent": 0.2}, "valence_edge": {"shift_eV": 0.003, "weight_kept_percent": 100, "on_the_dopant_percent": 0.3}, "gap_between_the_cell's_filled_and_empty_bands_at_the_k_points_run_eV": 1.079, "next_valleys": [{"band": "conduction", "at": "K", "from_the_edge_when_undoped_eV": 0.026, "change_eV": -0.011}, {"band": "valence", "at": "K", "from_the_edge_when_undoped_eV": 0.038, "change_eV": 0.007}], "conduction_band_at_the_level_that_one_electron_for_each_dopant_would_reach": {"slope_over_the_undoped_band's": 0.99, "at_each_pair_of_k_points": [0.99, 0.98], "with_only_the_seven_nearest_put_down_to_the_array": 0.99, "with_the_array's_own_slowing": 0.98, "weight_kept_percent": 99, "on_the_dopant_percent": 0.1, "on_the_replaced_atom_when_undoped_percent": 0.2}, "scattering_potential_for_electrons_eV_ang3": 12.0}, "LAK, a meta-GGA made for gaps and bonding": {"k_mesh": "3×3×3, through Γ", "spin": "It was run without spin.", "outcome": "It gives no free carriers.", "undoped_gap_eV": 0.942, "gap_change_eV": 0.001, "conduction_edge": {"shift_eV": 0.004, "weight_kept_percent": 100, "on_the_dopant_percent": 0.2}, "valence_edge": {"shift_eV": 0.003, "weight_kept_percent": 100, "on_the_dopant_percent": 0.3}, "gap_between_the_cell's_filled_and_empty_bands_at_the_k_points_run_eV": 0.93, "next_valleys": [{"band": "conduction", "at": "K", "from_the_edge_when_undoped_eV": 0.171, "change_eV": -0.01}, {"band": "valence", "at": "K", "from_the_edge_when_undoped_eV": 0.025, "change_eV": 0.007}], "conduction_band_at_the_level_that_one_electron_for_each_dopant_would_reach": {"slope_over_the_undoped_band's": 1.0, "at_each_pair_of_k_points": [1.0, 1.0], "with_only_the_seven_nearest_put_down_to_the_array": 1.0, "with_the_array's_own_slowing": 1.0, "weight_kept_percent": 100, "on_the_dopant_percent": 0.1, "on_the_replaced_atom_when_undoped_percent": 0.2}, "scattering_potential_for_electrons_eV_ang3": 14.0}, "no_result": {"HSE06": "It wasn't run in this cell."}, "agreement": "The methods agree on the number of free carriers. At the undoped lattice the gap changes by no more than 0.01 eV in r²SCAN, TASK and LAK."}, "run_times": ["PBEsol relaxation of a doped cell in VASP, 6 runs (72 atoms): 967 to 2,238 s each on 8 vCPUs (AMD EPYC, Intel Xeon).", "r²SCAN+rVV10 relaxation of a doped cell in VASP, 3 runs (72 to 150 atoms): 1,763 to 6,545 s each on 32 vCPUs (AMD EPYC).", "r²SCAN bands of the doped cell in VASP (150 atoms): 6,481 s on 32 vCPUs (Intel Xeon).", "r²SCAN bands of the undoped cell in VASP (150 atoms): 2,383 s on 32 vCPUs (AMD EPYC).", "TASK bands of the doped cell in VASP (150 atoms): 3,925 s on 32 vCPUs (Intel Xeon).", "TASK bands of the undoped cell in VASP (150 atoms): 3,331 s on 32 vCPUs (Intel Xeon).", "LAK bands of the doped cell in VASP (150 atoms): 4,863 s on 32 vCPUs (AMD EPYC).", "LAK bands of the undoped cell in VASP (150 atoms): 3,112 s on 32 vCPUs (Intel Xeon).", "r²SCAN+rVV10 stress of the doped cell in VASP (150 atoms): 13,996 s on 32 vCPUs (AMD EPYC).", "r²SCAN+rVV10 stress of the undoped cell in VASP (150 atoms): 5,541 s on 32 vCPUs (AMD EPYC)."]}